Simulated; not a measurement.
{"material": "amorphous SiO₂/largely crystalline HfO₂ with an oxide layer of U", "family": "dipole layers between amorphous silica and largely crystalline hafnia", "design": {"dopant": "U", "codopant": null, "share": 50}, "added_cations_1e14_per_cm2": {"U": 7.26}, "method": "Learned potentials made this structure. NEP89 quenched the two films, and PET-MAD relaxed them, and then, with every mass set to 25 u, melted the middle of the stack at 5000 K, held it at 3200 K for 4.5 ps, cooled it to 1400 K in 9 ps and then to 100 K, and relaxed it. r²SCAN at 500 eV (PAW, Γ point, dipole correction) then relaxed it for up to 12 steps, towards 0.12 eV/Å. Atoms tagged 0 stayed where the potentials put them, and those tagged 2 moved as one body. The undoped stacks' and crystalline oxides' values were calculated beforehand in the DFT code, with the same PAW files. A threshold shift is the vacuum step of a blank, which is the same stack with a layer of HfO₂, less this stack's.", "check_against_measurements": "This method missed its check: for six elements, differences between mean shifts were 0.32 V off, where 0.25 was allowed and predicting no change gives 0.44. That supports a large change's direction, and not its size. The other quantities are unchecked. No measured shift was compared for U.", "limits": "There is no silicon channel, gate metal or fixed charge, and the layer was put at the interface by hand. The potentials have no explicit long-range electrostatics. PET-MAD's energies favour large dipoles more than r²SCAN's do, so it probably exaggerates differences between layers. The slab's free faces can set its gap. The melt's height is fixed by an assumed volume for each oxide, which the added thickness mostly repeats.", "note": "This is one small glass. Its step scatters from glass to glass by 0.6 to 1.2 V, depending on the layer, so only the mean of many is a prediction. A state's shares are as the DFT code divides it among the atoms, and another division would give other shares.", "zero_of_the_shifts": "The blank only adds HfO₂ to HfO₂, which should shift nothing, yet its vacuum step lies 0.26 ± 0.05 V from that of the stack with no layer, for an unknown cause. So the zero of these shifts is unsure by about that much, and those from the blank were mostly more negative than the measured ones.", "threshold_shift_of_all_cells_V": {"mean": -0.264, "standard_error": 0.067, "cells": 119, "mean_from_the_stack_with_no_layer": -0.005}, "r2SCAN": {"vacuum_step_hafnia_less_silica_eV": -1.671, "slab_gap_eV": 1.589, "highest_filled_state_shares": {"Si": 0.01, "O": 0.77, "Hf": 0.01, "U": 0.21}, "lowest_empty_state_shares": {"Si": 0.0, "O": 0.12, "Hf": 0.0, "U": 0.88}, "threshold_shift_V": -0.731, "largest_force_left_eV_per_angstrom": 0.351, "dopants": {"U": {"effective_coordination_number": 4.18, "oxygen_bond_angstrom": 1.995, "share_of_its_oxygens_on_Si": 0.42, "share_of_its_oxygens_on_Hf": 0.18}}, "Si_O_Si_bridges": 40, "oxygens_on_one_Si": 16, "O_O_bonds": 0}, "structure_from_the_learned_potentials": {"cell_angstrom": [10.5, 10.5, 31.0], "elements": "Si O O O O O Si Si Si O O Si O O O O Si O Si O O Si Si O O O Si O O Si O O Si Si O Si O Si O O Si Si Si O O O O O Si O O O O O O O O O Si O O O Si O Si O Si O O O Si O Hf Hf Hf O O O O O O O O O O O O Hf Hf Hf O O Hf Hf Hf O Hf Hf O Hf Hf O O O O O Hf O O O Hf Hf O Hf O O O Hf O Hf O O O O O O O O Hf O O O O O O Hf Hf Hf O Hf O O O O U O O O O U O O O U O O O O O U O U O O U O O U U O O O O O O O", "tags": "11100010111010010101100000010100011110001100100101010010101101101001010122221122211221111112112221212121112211112111221221111222221221212221112211111111111111111111111111111111", "positions_angstrom": [[2.215, 4.895, 13.767], [9.18, 5.323, 9.917], [4.42, 9.834, 10.027], [1.648, 9.165, 5.729], [3.771, 7.743, 5.351], [7.476, 1.032, 5.992], [7.069, 0.88, 17.701], [8.667, 5.42, 8.405], [9.135, 6.075, 11.354], [7.297, 10.066, 16.795], [6.719, 3.576, 10.841], [5.131, 8.196, 6.138], [1.316, 2.076, 11.546], [7.151, 5.95, 8.285], [3.136, 3.356, 7.294], [6.05, 6.477, 14.372], [9.757, 3.975, 6.383], [4.278, 7.681, 20.057], [4.71, 3.02, 7.267], [1.23, 6.905, 15.96], [2.033, 3.982, 9.664], [0.182, 9.459, 6.345], [2.316, 7.725, 6.048], [6.136, 0.165, 8.014], [9.752, 8.157, 6.008], [8.655, 4.036, 7.572], [6.038, 0.501, 6.455], [2.791, 8.891, 11.983], [9.465, 2.635, 5.578], [2.391, 3.25, 11.116], [4.958, 1.707, 6.329], [1.26, 6.576, 5.628], [10.224, 6.617, 6.193], [4.036, 8.596, 11.016], [3.984, 2.792, 11.105], [5.449, 2.633, 10.379], [0.06, 6.82, 11.764], [5.891, 5.716, 7.297], [1.317, 1.88, 8.596], [0.708, 3.971, 7.1], [5.911, 10.354, 9.589], [7.943, 3.427, 11.958], [0.189, 0.71, 8.755], [9.818, 6.382, 7.764], [7.003, 9.256, 10.079], [0.458, 9.828, 7.921], [9.933, 0.17, 5.629], [6.099, 1.159, 10.524], [9.016, 1.282, 6.346], [9.098, 2.3, 11.665], [6.062, 6.858, 6.122], [10.345, 0.394, 10.273], [9.345, 1.273, 7.966], [4.539, 5.926, 8.188], [3.523, 7.42, 10.023], [2.402, 7.455, 7.658], [0.643, 5.08, 14.238], [9.585, 5.311, 5.455], [10.382, 1.259, 11.664], [2.236, 4.376, 12.235], [4.741, 8.423, 7.709], [2.328, 8.903, 17.152], [2.556, 7.258, 16.869], [5.104, 2.772, 8.811], [6.962, 8.42, 11.48], [5.697, 9.625, 5.632], [1.774, 3.389, 8.165], [7.094, 3.111, 13.294], [5.662, 4.224, 6.697], [2.601, 6.504, 13.516], [3.788, 7.325, 8.464], [1.607, 9.256, 14.422], [4.259, 4.663, 25.209], [7.76, 9.915, 25.227], [6.009, 1.998, 24.112], [7.759, 0.883, 23.835], [2.515, 7.61, 21.988], [8.142, 0.841, 14.519], [6.011, 8.621, 25.596], [4.26, 3.41, 23.624], [7.763, 8.664, 23.642], [2.148, 0.858, 18.257], [0.101, 4.412, 17.209], [6.007, 5.81, 25.642], [6.006, 0.564, 25.648], [5.615, 1.461, 18.074], [5.961, 2.328, 21.982], [2.508, 6.302, 20.181], [4.228, 9.005, 21.46], [5.942, 6.314, 20.207], [6.083, 7.564, 21.925], [4.259, 0.882, 23.827], [9.611, 6.255, 20.182], [0.754, 3.657, 21.486], [4.259, 9.917, 25.224], [0.759, 0.884, 23.828], [0.759, 4.664, 25.214], [7.756, 3.833, 21.548], [4.262, 8.662, 23.64], [5.872, 1.232, 20.232], [7.758, 4.662, 25.212], [7.772, 5.316, 20.025], [2.509, 0.567, 25.645], [0.639, 2.127, 20.041], [4.213, 2.494, 20.04], [9.544, 4.802, 21.755], [2.511, 7.253, 24.121], [9.506, 3.371, 25.587], [6.182, 10.122, 21.551], [4.269, 10.474, 20.065], [4.235, 3.81, 21.551], [0.716, 8.836, 21.584], [9.512, 8.623, 25.598], [7.743, 8.88, 21.552], [7.481, 9.302, 12.735], [3.978, 7.128, 16.13], [7.76, 6.138, 23.829], [9.508, 2.001, 24.116], [2.472, 4.833, 21.739], [9.511, 7.254, 24.122], [2.511, 5.811, 25.642], [2.482, 2.307, 21.966], [9.47, 10.072, 21.366], [9.448, 7.504, 21.963], [7.741, 2.466, 20.083], [2.51, 3.371, 25.58], [0.755, 3.411, 23.63], [9.51, 0.566, 25.649], [2.509, 2.0, 24.11], [7.759, 3.411, 23.627], [2.217, 10.105, 21.339], [9.509, 5.811, 25.642], [0.761, 6.136, 23.828], [2.49, 6.452, 18.223], [0.76, 8.661, 23.64], [9.346, 1.205, 20.166], [0.759, 9.918, 25.223], [6.01, 7.253, 24.12], [6.008, 3.369, 25.581], [2.617, 1.215, 20.132], [9.473, 2.245, 21.977], [9.303, 3.372, 14.974], [4.261, 6.136, 23.823], [2.509, 8.623, 25.594], [1.249, 7.959, 13.11], [3.147, 4.05, 14.744], [9.615, 6.862, 18.085], [0.759, 7.634, 20.073], [4.287, 5.185, 20.003], [8.756, 8.734, 17.782], [5.62, 4.233, 16.359], [7.981, 5.205, 15.984], [9.94, 9.495, 16.122], [1.473, 0.06, 16.515], [7.934, 7.153, 11.319], [5.391, 8.078, 11.752], [8.703, 4.838, 12.302], [10.245, 0.105, 12.815], [8.033, 2.075, 17.182], [8.803, 9.644, 14.296], [7.538, 0.234, 19.196], [10.04, 5.603, 15.983], [6.065, 6.511, 18.039], [0.572, 1.472, 15.923], [7.549, 2.956, 15.298], [6.004, 4.883, 21.767], [0.75, 5.07, 19.965], [4.131, 2.776, 16.35], [5.999, 6.396, 16.151], [9.931, 10.05, 18.697], [9.626, 7.916, 14.004], [3.285, 1.078, 15.754], [7.947, 7.782, 16.271], [3.062, 3.586, 17.559], [5.806, 1.97, 15.323], [7.848, 7.933, 19.798]]}, "structure_after_r2SCAN": {"cell_angstrom": [10.5, 10.5, 31.0], "elements": "Si O O O O O Si Si Si O O Si O O O O Si O Si O O Si Si O O O Si O O Si O O Si Si O Si O Si O O Si Si Si O O O O O Si O O O O O O O O O Si O O O Si O Si O Si O O O Si O Hf Hf Hf O O O O O O O O O O O O Hf Hf Hf O O Hf Hf Hf O Hf Hf O Hf Hf O O O O O Hf O O O Hf Hf O Hf O O O Hf O Hf O O O O O O O O Hf O O O O O O Hf Hf Hf O Hf O O O O U O O O O U O O O U O O O O O U O U O O U O O U U O O O O O O O", "tags": "11100010111010010101100000010100011110001100100101010010101101101001010122221122211221111112112221212121112211112111221221111222221221212221112211111111111111111111111111111111", "positions_angstrom": [[2.145, 5.15, 13.671], [9.126, 5.411, 9.943], [4.367, 9.915, 9.993], [1.648, 9.165, 5.729], [3.771, 7.743, 5.351], [7.476, 1.032, 5.992], [6.65, 1.501, 17.983], [8.667, 5.42, 8.405], [9.071, 6.214, 11.354], [6.723, 10.584, 17.227], [6.632, 3.661, 10.917], [5.131, 8.196, 6.138], [1.26, 2.181, 11.555], [7.151, 5.95, 8.285], [3.136, 3.356, 7.294], [5.814, 6.743, 14.331], [9.757, 3.975, 6.383], [3.68, 8.641, 19.966], [4.71, 3.02, 7.267], [1.175, 7.466, 15.678], [1.999, 4.025, 9.65], [0.182, 9.459, 6.345], [2.316, 7.725, 6.048], [6.136, 0.165, 8.014], [9.752, 8.157, 6.008], [8.655, 4.036, 7.572], [6.038, 0.501, 6.455], [2.668, 9.008, 11.905], [9.465, 2.635, 5.578], [2.353, 3.33, 11.107], [4.958, 1.707, 6.329], [1.26, 6.576, 5.628], [10.224, 6.617, 6.193], [3.972, 8.692, 10.996], [3.932, 2.849, 11.101], [5.407, 2.69, 10.39], [-0.027, 7.01, 11.738], [5.891, 5.716, 7.297], [1.317, 1.88, 8.596], [0.708, 3.971, 7.1], [5.874, 10.42, 9.588], [7.909, 3.562, 11.967], [0.189, 0.71, 8.755], [9.818, 6.382, 7.764], [6.956, 9.333, 10.118], [0.458, 9.828, 7.921], [9.933, 0.17, 5.629], [6.059, 1.218, 10.544], [9.016, 1.282, 6.346], [9.062, 2.481, 11.549], [6.062, 6.858, 6.122], [10.327, 0.458, 10.288], [9.345, 1.273, 7.966], [4.539, 5.926, 8.188], [3.556, 7.459, 10.032], [2.402, 7.455, 7.658], [0.598, 5.507, 14.106], [9.585, 5.311, 5.455], [10.307, 1.414, 11.613], [2.194, 4.466, 12.22], [4.741, 8.423, 7.709], [2.321, 9.494, 16.955], [2.361, 7.842, 16.755], [5.104, 2.772, 8.811], [6.887, 8.542, 11.534], [5.697, 9.625, 5.632], [1.774, 3.389, 8.165], [7.209, 3.192, 13.379], [5.662, 4.224, 6.697], [2.642, 6.712, 13.348], [3.788, 7.325, 8.464], [1.447, 9.615, 14.222], [3.652, 5.727, 25.137], [7.152, 10.979, 25.156], [5.402, 3.062, 24.041], [7.152, 1.947, 23.763], [1.902, 8.633, 21.891], [8.052, 1.062, 14.829], [5.404, 9.685, 25.525], [3.653, 4.474, 23.553], [7.156, 9.728, 23.57], [1.43, 1.339, 18.202], [0.014, 5.284, 17.059], [5.4, 6.874, 25.57], [5.399, 1.628, 25.577], [5.24, 2.258, 18.144], [5.372, 3.394, 21.948], [1.905, 7.275, 20.106], [3.609, 9.983, 21.381], [5.347, 7.275, 20.14], [5.532, 8.589, 21.775], [3.652, 1.946, 23.755], [9.001, 7.203, 20.256], [0.18, 4.626, 21.418], [3.651, 10.981, 25.152], [0.152, 1.948, 23.756], [0.152, 5.728, 25.143], [7.149, 4.822, 21.484], [3.654, 9.726, 23.569], [5.262, 2.19, 20.325], [7.15, 5.726, 25.141], [7.194, 6.27, 19.989], [1.902, 1.631, 25.573], [0.076, 3.105, 19.912], [3.637, 3.442, 19.986], [8.952, 5.814, 21.759], [1.904, 8.317, 24.05], [8.898, 4.435, 25.516], [5.479, 11.125, 21.681], [3.684, 11.436, 19.99], [3.625, 4.801, 21.469], [0.113, 9.841, 21.502], [8.905, 9.687, 25.526], [7.143, 9.983, 21.435], [7.434, 9.444, 12.779], [3.793, 7.515, 16.11], [7.152, 7.202, 23.757], [8.901, 3.065, 24.045], [1.887, 5.862, 21.656], [8.903, 8.318, 24.051], [1.904, 6.875, 25.57], [1.877, 3.321, 21.856], [8.933, 11.112, 21.328], [8.853, 8.554, 21.92], [7.132, 3.437, 20.029], [1.903, 4.435, 25.508], [0.147, 4.475, 23.559], [8.903, 1.63, 25.577], [1.902, 3.064, 24.039], [7.151, 4.475, 23.556], [1.591, 11.128, 21.211], [8.902, 6.875, 25.571], [0.154, 7.2, 23.757], [1.975, 7.194, 18.132], [0.152, 9.725, 23.569], [8.776, 2.22, 20.077], [0.152, 10.982, 25.152], [5.403, 8.317, 24.049], [5.401, 4.433, 25.51], [2.01, 2.174, 19.946], [8.9, 3.282, 21.871], [9.25, 3.817, 15.187], [3.653, 7.2, 23.752], [1.902, 9.687, 25.523], [1.199, 8.101, 13.127], [3.054, 4.409, 14.742], [9.067, 7.566, 17.934], [0.124, 8.621, 19.956], [3.714, 6.149, 19.9], [8.366, 9.39, 17.778], [5.43, 4.877, 16.525], [7.868, 5.791, 15.836], [9.825, 9.932, 16.167], [1.371, 0.594, 16.293], [7.836, 7.256, 11.384], [5.306, 8.264, 11.827], [8.647, 4.982, 12.322], [10.036, 0.346, 12.827], [7.816, 2.514, 17.458], [8.735, 9.881, 14.32], [6.918, 1.035, 19.586], [9.851, 6.264, 15.728], [5.912, 7.468, 17.93], [0.509, 1.856, 15.375], [7.523, 3.319, 15.415], [5.397, 5.908, 21.697], [0.136, 6.037, 19.918], [3.995, 3.403, 16.443], [5.86, 7.014, 16.089], [9.196, 10.934, 18.631], [9.626, 7.98, 14.091], [3.202, 1.622, 15.913], [7.624, 8.655, 15.801], [2.621, 3.895, 17.543], [5.783, 2.532, 15.482], [7.484, 8.858, 19.751]]}, "run_times": ["melt and quench of 2 cells with the learned potential PET-MAD, 64 runs (176 atoms): 2,322 to 5,152 s each on 4 vCPUs (AMD EPYC, Intel Xeon).", "r²SCAN relaxation, 127 runs (176 atoms): 468 to 9,899 s each on 16 vCPUs (AMD EPYC, Intel Xeon).", "HSE06 single point, 4 runs (176 atoms): 691 to 1,403 s each on 16 vCPUs (AMD EPYC, Intel Xeon)."]}